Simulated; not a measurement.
{"formula": "Y2V2O7", "space_group": "Fd-3m", "property": "core-level binding energy in X-ray photoemission", "of": {"line": "O 1s"}, "method": {"name": "HSE06 without the valence electrons' spin–orbit coupling, with a core electron taken out of one atom in a supercell of 88 atoms, and the valence electrons relaxed (ΔSCF)", "program": "dft", "known_error": "In our tests without moments, this calculation in HSE06 missed 25 measured lines of B to Ti by 0.45 eV on average, mostly on the low side."}, "notes": ["The spins were started in the crystal's ferromagnetic order, but without its U.", "Counted from the valence band's top, an energy tells as much of that top as of the atom's charge, and a spectrum that is counted from the Fermi level would lie higher.", "The energies are the calculation's own, with no measured line to set their scale. In the supercell, the DFT code's search for a lower state of the electrons was off. Satellites, vibrations and surfaces are left out.", "The remaining notes are on the crystal's structure and ground state.", "r²SCAN+U can choose the wrong magnetic order, or give one to a crystal that really has none.", "A U can give moments to a compound with one d electron that really has none, as it does the metal SrVO₃, and VO₂, whose ions really pair."], "caution": "Some of these results are doubtful; see the notes after them.", "structure": {"origin_choice": 2, "cell": {"a": 10.002}, "sites": [["Y", "16c", 0, 0, 0], ["V", "16d", 0.5, 0.5, 0.5], ["O", "8a", 0.125, 0.125, 0.125], ["O", "48f", 0.4201, 0.125, 0.125]], "relaxed_in": "r²SCAN+U (U = 1 eV on V)", "starting_structure": "a calculated one from the Materials Project"}, "values": {"binding_energy_from_the_valence_band_top_eV": null, "range_over_the_sites_eV": 0.67, "counted_from": "the valence band's top"}, "ground_state": {"method": "r²SCAN+U", "program": "dft", "energy_above_hull_meV_per_atom": 40, "magnetic_order": "ferromagnetic"}, "notes_on_the_results": {"notes": ["The hole leaves the supercell charged, and the permittivity with which that is corrected for couldn't be calculated. So the energies are too low, by up to about 1.5 eV in a supercell of the usual size, and aren't counted as this crystal's values. The range over the sites needs no such correction.", "These are the figures that aren't counted. O1 527.44 eV and O2 526.77 eV. Their mean over the atoms is 526.87 eV.", "The remaining notes are on the crystal's structure and ground state.", "Learned potentials relaxed some other structures of this formula and put them higher, and DFT didn't calculate them, so one may still be lower."]}, "run_times": {"this_property": ["HSE06 single point (22 atoms, 32 k-points, spin-polarised): 76 s on 16 vCPUs (AMD EPYC).", "PBEsol+U DFPT permittivity and Born charges with their ground state, stopped by an error (22 atoms, 5×5×5 k-mesh, spin-polarised): 13 s on 16 vCPUs (AMD EPYC).", "HSE06 ΔSCF core-level binding energy from a ground state and a core-hole run, 2 runs (88 atoms, 2×2×2 k-mesh, spin-polarised): 70 to 98 min each on 32 vCPUs.", "r²SCAN+U single point, 2 runs (22 atoms, spin-polarised): 9 s (32 k-points) and 10 s (108 k-points) on 4 vCPUs (AMD EPYC).", "r²SCAN single point (22 atoms, 32 k-points, spin-polarised): 11 s on 4 vCPUs (AMD EPYC).", "r²SCAN ΔSCF core-level binding energy from a ground state and a core-hole run, 2 runs (88 atoms, 3×3×3 k-mesh, spin-polarised): 2.9 to 8.0 min each on 16 vCPUs (AMD EPYC).", "Together these used 93 vCPU-hours."]}}